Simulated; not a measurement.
{"formula": "Na5TlO4", "space_group": "Pbca", "property": "electric field gradients and quadrupole couplings", "method": {"name": "r²SCAN", "program": "dft", "known_error": "In our tests on 74 crystals, 83 quadrupole couplings of various elements lay typically 10% from the measured ones, and within 25% four times in five, though small ones can be far off."}, "notes": ["The gradients are for atoms at rest. Vzz is the tensor's principal value of largest size. A coupling is the size of eQVzz/h, for the isotope's tabulated quadrupole moment Q (Stone, IAEA, INDC(NDS)-0833, 2021). A site's number counts its element's sites in the structure's order.", "Spin–orbit coupling is left out, which can move the gradients at and beside Tl. In our tests it moved some heavy elements' by next to nothing, and Bi's in Bi₂Se₃ by over half.", "We haven't compared a gradient at Tl with measurement, so the known error doesn't cover it.", "The remaining notes are on the crystal's structure and ground state.", "The gap in r²SCAN is typically 20 to 30% too narrow, by our tests."], "caution": "Some of these results are doubtful; see the notes after them.", "values": {"sites": {"Na1": {"Vzz_1e21_V_per_m2": 1.3, "asymmetry": 0.71, "Vzz_axis": "towards a neighbouring O", "isotope": "23Na", "quadrupole_coupling_size_MHz": 3.27, "highest_NQR_line_MHz": 1.77}, "Na2": {"Vzz_1e21_V_per_m2": -1.2, "asymmetry": 0.95, "Vzz_axis": "towards a neighbouring O", "isotope": "23Na", "quadrupole_coupling_size_MHz": 3.01, "highest_NQR_line_MHz": 1.72}, "Na3": {"Vzz_1e21_V_per_m2": -0.93, "asymmetry": 0.12, "Vzz_axis": "towards a neighbouring O", "isotope": "23Na", "quadrupole_coupling_size_MHz": 2.34, "highest_NQR_line_MHz": 1.17}, "Na4": {"Vzz_1e21_V_per_m2": -1.7, "asymmetry": 0.4, "Vzz_axis": "at 13° to its shortest bond (to O)", "isotope": "23Na", "quadrupole_coupling_size_MHz": 4.27, "highest_NQR_line_MHz": 2.19}, "Na5": {"Vzz_1e21_V_per_m2": 1.49, "asymmetry": 0.96, "Vzz_axis": "towards a neighbouring O", "isotope": "23Na", "quadrupole_coupling_size_MHz": 3.75, "highest_NQR_line_MHz": 2.15}, "Tl": {"Vzz_1e21_V_per_m2": -14.7, "asymmetry": 0.37}, "O1": {"Vzz_1e21_V_per_m2": 7.76, "asymmetry": 0.07, "isotope": "17O", "quadrupole_coupling_size_MHz": 4.8, "highest_NQR_line_MHz": 1.44}, "O2": {"Vzz_1e21_V_per_m2": 11.9, "asymmetry": 0.02, "isotope": "17O", "quadrupole_coupling_size_MHz": 7.38, "highest_NQR_line_MHz": 2.21}, "O3": {"Vzz_1e21_V_per_m2": 9.83, "asymmetry": 0.08, "isotope": "17O", "quadrupole_coupling_size_MHz": 6.08, "highest_NQR_line_MHz": 1.82}, "O4": {"Vzz_1e21_V_per_m2": 10.6, "asymmetry": 0.03, "isotope": "17O", "quadrupole_coupling_size_MHz": 6.56, "highest_NQR_line_MHz": 1.97}}}, "structure": {"cell": {"a": 10.7, "b": 10.757, "c": 10.726}, "sites": [["Na", "8c", 0.1021, 0.1507, 0.1235], ["Na", "8c", 0.1045, 0.6602, 0.8822], ["Na", "8c", 0.1266, 0.6189, 0.1505], ["Na", "8c", 0.1453, 0.1087, 0.3897], ["Na", "8c", 0.1621, 0.6167, 0.6086], ["Tl", "8c", 0.117, 0.1138, 0.8496], ["O", "8c", 0.0005, 0.2442, 0.96], ["O", "8c", 0.0194, 0.5062, 0.7498], ["O", "8c", 0.2393, 0.2453, 0.753], ["O", "8c", 0.2442, 0.0416, 0.9918]], "relaxed_in": "r²SCAN", "starting_structure": "a calculated one from the Materials Project"}, "ground_state": {"method": "r²SCAN", "program": "dft", "energy_above_hull_meV_per_atom": 0, "magnetic_order": "none"}, "notes_on_the_results": {"notes": ["Where the asymmetry is near 1, Vzz's sign and axis say little.", "The remaining notes are on the crystal's structure and ground state.", "Learned potentials relaxed some other structures of this formula and put them higher, and DFT didn't calculate them, so one may still be lower."]}, "run_times": {"this_property": ["r²SCAN single point with electric field gradients (80 atoms, 36 k-points): 35 s on 16 vCPUs (Intel Xeon)."]}}